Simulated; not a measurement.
{"material": "amorphous Sb₂₆Te₅₃Se₂₁", "family": "selector and phase-change alloys", "design": {"base": "Te", "second": "Se", "second_percent": 21, "third": "Sb", "third_percent": 26, "fourth": null, "fourth_percent": 0}, "nominal_atomic_percent": {"Sb": 26.0, "Se": 21.0, "Te": 53.0}, "method": "One cell of this glass, which learned potentials quenched from the melt and DFT then relaxed. One cell's values scatter about the glass's. The melts were cooled under a load, which was chosen to bring six trial glasses near their measured densities. So fast a quench leaves more disorder than a real glass has, and the composition may really crystallise or unmix. The cells were relaxed in r²SCAN+rVV10 at one k-point, without spin, first by VASP and then more tightly by our DFT code, which moved this cell's atoms by up to 0.29 Å. The density, the neighbours, the spectrum and HSE06's levels are our DFT code's, of the cells as it left them. The moduli, the formation energy and any dielectric constant are VASP's, of the cells as VASP had left them. A cell counts as relaxed if no force is over 0.15 eV/Å. A learned potential proposes how the ions follow a strain or a field, and directions in which it slides are pinned. That can leave one cell's modulus a fifth too high. The moduli are Voigt's averages, an upper bound. Neighbours are counted within 0.4 Å of the sum of their covalent radii but not across four-membered rings, and their means are over the atoms. The mean bond length averages each kind of bond's median. The formation energy is from the elements' crystals and molecules, whose runs had their own cutoff and k-meshes, with no correction. The electrons' responses are plain r²SCAN's. The spectrum is our DFT code's, of independent electrons on a 2×2×2 mesh, with the empty bands raised by HSE06's shift. Tauc's line is fitted where α is 100,000 to 400,000 per cm. The index is at 1550 nm, from that spectrum alone. The index leaves out the defects' absorption, below the Tauc gap or under 0.25 eV in r²SCAN. From that cut up to the foot of the range of Tauc's fit, or to 0.2 eV above the cut if that is higher, ε₂ is capped by a curve of Tauc's form, (1 − cut/E)², which is scaled to meet the spectrum there, so that ε₂ falls to zero with no step. That shape is a choice. The cut, and the share of ε₂ that the cap keeps, are the whole glass's. A nearly gapless cell's index can be a fifth from the others'. In plain r²SCAN this cell's gap is 0.35 eV at Γ, but 0.03 eV on the spectrum's mesh, so a gap at Γ overstates its band gap.", "check_against_measurements": {"summary": "Against measurements on chalcogenide films and glasses, this method's mean error, and its root-mean-square error in a change, were: density 3% low and 4% (32 cases, and 1 with no value); Young's modulus 14% low and 20% (32 cases); index 7% high and 11% (18 cases); dielectric constant κ 4% high and 24% (8 cases, and 2 with no value); Tauc gap 22% low and 29% (27 cases). Over amorphous materials of all sorts, they were 1% high and 2% for 50 bond lengths, and 1% high and 13% for 53 coordination numbers. Between like materials the Tauc gap did no better than predicting no change. There were too few cases to judge dielectric constant κ. No formation energy or thermal conductivity was compared. The check didn't have the cap on the spectrum, or our DFT code's relaxation, spectra and levels, so the errors with those are untested.", "properties": {"density": {"bar": "met", "least_change_taken_as_resolved": "10%"}, "Young's modulus": {"bar": "missed, with an error in a change of 20%, against a bar of 13% and 44% for predicting no change", "least_change_taken_as_resolved": "22%"}, "refractive index": {"bar": "missed, with an error in a change of 11%, against a bar of 3.5% and 22% for predicting no change", "least_change_taken_as_resolved": "13%"}, "mean bond length": {"bar": "missed, with an error in a change of 2.7% among films, against a bar of 2% and 22% for predicting no change", "least_change_taken_as_resolved": "4%"}, "mean coordination number": {"bar": "missed, with an error in a change of 13% (15% among films), against a bar of 10% and 69% for predicting no change", "least_change_taken_as_resolved": "17%"}}, "failed": {"Tauc gap, between like materials": "an error in a change of 29%, against a bar of 9% and 24% for predicting no change"}}, "atoms_in_the_cell": {"Sb": 26, "Se": 21, "Te": 53}, "density_g_per_cm3": 5.548, "youngs_modulus_gpa": null, "mean_coordination": 2.54, "mean_bond_length_angstrom": 2.787, "formation_energy_ev_per_atom": -0.019, "refractive_index": 4.474, "tauc_gap_ev": 0.661, "bulk_modulus_gpa": null, "shear_modulus_gpa": null, "hse06_gap_between_levels_at_gamma_ev": 0.479, "failures": ["It gave no response to a field. As VASP had left it, its gap in r²SCAN is under 0.25 eV, which is too narrow for a finite field."], "structure_from_the_learned_potential": {"cubic_cell_side_angstrom": 14.877, "positions_angstrom": {"Sb": [[1.049, 7.183, 10.28], [13.732, 4.085, 11.06], [12.439, 7.065, 7.937], [0.156, 6.944, 4.512], [1.989, 13.471, 7.207], [2.729, 7.368, 1.2], [0.953, 9.91, 13.275], [5.141, 14.282, 10.016], [13.682, 0.943, 7.26], [5.28, 10.655, 1.292], [3.112, 4.338, 4.137], [12.0, 5.127, 14.185], [11.464, 12.649, 14.694], [5.265, 5.697, 9.964], [5.515, 2.706, 12.217], [9.022, 9.981, 8.068], [5.577, 11.744, 6.763], [3.277, 10.594, 9.98], [8.618, 3.09, 14.227], [9.212, 7.607, 10.552], [2.354, 10.069, 4.034], [8.844, 10.012, 4.028], [12.436, 8.99, 3.193], [0.779, 4.228, 7.667], [11.445, 2.297, 2.055], [9.383, 5.833, 2.221]], "Se": [[5.887, 11.352, 9.368], [1.222, 1.541, 8.036], [4.392, 2.021, 10.005], [12.026, 5.124, 1.934], [9.892, 8.419, 1.929], [14.593, 9.856, 4.735], [3.834, 4.362, 6.785], [2.055, 7.575, 13.191], [3.513, 7.643, 9.295], [2.898, 7.203, 4.03], [6.671, 7.694, 10.877], [11.145, 2.661, 13.737], [8.994, 5.775, 14.531], [8.825, 2.712, 1.922], [0.278, 7.294, 7.695], [8.479, 8.066, 6.342], [4.488, 5.048, 12.404], [2.488, 10.153, 1.345], [11.241, 10.839, 4.526], [14.551, 4.31, 13.89], [1.369, 4.418, 10.453]], "Te": [[12.398, 0.859, 9.788], [7.558, 4.714, 5.256], [9.351, 6.197, 8.097], [3.298, 1.118, 14.241], [14.393, 1.547, 13.972], [7.821, 10.81, 11.611], [14.852, 6.877, 1.61], [6.989, 2.275, 6.354], [13.476, 13.211, 10.346], [6.265, 6.683, 2.413], [10.547, 0.416, 5.743], [2.951, 4.303, 0.918], [13.854, 13.447, 13.403], [5.305, 0.922, 3.401], [5.678, 4.149, 1.351], [2.403, 13.462, 10.17], [8.674, 0.173, 11.152], [9.288, 9.342, 13.574], [5.52, 9.757, 3.944], [11.119, 14.218, 2.441], [11.127, 2.98, 4.82], [5.087, 14.498, 7.171], [0.332, 4.025, 4.589], [11.635, 10.435, 12.409], [5.825, 0.634, 0.521], [0.252, 10.152, 10.537], [2.583, 10.672, 7.117], [14.023, 0.76, 3.625], [9.959, 4.857, 10.96], [6.031, 8.15, 0.008], [8.679, 14.741, 13.893], [9.767, 12.504, 10.565], [9.213, 1.587, 7.88], [8.539, 12.152, 6.261], [8.323, 13.971, 2.557], [14.119, 12.8, 3.895], [12.852, 6.801, 11.148], [5.29, 12.6, 13.165], [13.161, 8.827, 14.17], [2.76, 1.422, 4.263], [7.61, 3.406, 10.313], [12.839, 3.938, 8.106], [12.023, 6.647, 5.067], [5.545, 6.236, 6.555], [2.743, 13.27, 14.112], [13.472, 11.045, 1.202], [13.969, 12.893, 7.43], [5.268, 12.855, 3.725], [4.12, 10.048, 12.845], [8.451, 11.44, 1.466], [2.109, 12.966, 3.835], [11.818, 9.922, 8.234], [0.956, 1.174, 1.523]]}}, "structure_relaxed_by_dft": {"cubic_cell_side_angstrom": 15.137, "positions_angstrom": {"Sb": [[0.945, 7.324, 10.389], [13.758, 4.243, 11.058], [12.614, 7.284, 8.104], [0.103, 7.038, 4.519], [2.159, 13.619, 7.402], [2.716, 7.611, 1.084], [1.256, 10.207, 13.581], [5.261, 14.524, 10.363], [14.047, 0.906, 7.404], [5.21, 10.763, 1.546], [3.14, 4.28, 4.258], [12.024, 5.256, 14.392], [11.594, 12.519, 14.228], [5.259, 5.942, 10.184], [5.653, 2.876, 12.413], [9.249, 10.204, 8.331], [5.832, 12.033, 7.05], [3.519, 10.779, 10.143], [8.641, 3.356, 14.519], [9.21, 7.576, 10.82], [2.258, 10.069, 4.145], [9.005, 10.288, 4.211], [12.42, 9.027, 3.299], [0.798, 4.233, 7.74], [11.488, 2.455, 1.991], [9.514, 6.011, 2.325]], "Se": [[6.096, 11.603, 9.71], [1.344, 1.617, 8.008], [4.424, 1.96, 10.328], [12.135, 5.246, 1.89], [9.988, 8.612, 2.003], [14.855, 9.813, 4.799], [4.003, 4.079, 6.83], [2.205, 7.795, 13.583], [3.458, 7.691, 9.348], [2.721, 7.485, 4.4], [6.681, 7.894, 11.177], [11.166, 2.811, 14.047], [9.037, 6.006, 14.916], [8.885, 2.879, 1.95], [0.177, 7.548, 7.878], [8.52, 8.286, 6.671], [4.37, 5.107, 12.525], [2.347, 10.51, 1.551], [11.435, 11.074, 4.561], [14.546, 4.395, 13.965], [1.142, 4.483, 10.562]], "Te": [[12.821, 0.83, 9.947], [7.684, 4.675, 5.354], [9.395, 6.406, 8.258], [3.822, 1.202, 14.771], [14.433, 1.684, 13.863], [8.171, 10.973, 12.007], [15.076, 6.984, 1.552], [7.33, 2.217, 6.529], [13.81, 13.417, 10.651], [6.29, 6.761, 2.548], [10.906, 0.511, 5.742], [2.887, 4.64, 0.958], [14.129, 13.66, 13.483], [5.451, 0.724, 3.727], [5.618, 4.32, 1.347], [2.54, 13.572, 10.456], [8.831, 0.107, 11.215], [9.889, 9.633, 13.84], [5.553, 9.811, 4.138], [11.275, 14.571, 1.938], [11.447, 3.066, 4.804], [5.312, 14.78, 7.535], [0.361, 3.983, 4.639], [12.205, 10.343, 12.333], [6.303, 0.408, 0.888], [0.41, 10.323, 10.865], [2.85, 10.895, 7.303], [14.0, 0.442, 2.732], [9.813, 4.804, 11.263], [5.913, 8.283, 0.201], [8.697, 0.123, 13.96], [10.121, 12.738, 11.009], [9.616, 1.553, 7.954], [8.812, 12.354, 6.473], [8.522, 14.209, 2.562], [14.518, 13.208, 4.172], [13.054, 7.008, 11.237], [5.624, 12.839, 13.583], [13.7, 8.944, 14.545], [2.835, 1.497, 3.933], [7.572, 3.437, 10.297], [13.117, 3.989, 8.073], [12.033, 6.885, 5.19], [5.607, 6.046, 6.672], [3.05, 13.716, 14.319], [13.208, 11.169, 1.065], [14.456, 13.101, 7.508], [5.353, 12.893, 4.085], [4.352, 10.373, 13.148], [8.455, 11.608, 1.673], [2.13, 13.239, 4.208], [12.051, 10.105, 8.298], [0.946, 1.167, 0.86]]}}, "structure_as_vasp_had_left_it": {"cubic_cell_side_angstrom": 15.14, "positions_angstrom": {"Sb": [[0.931, 7.35, 10.375], [13.784, 4.244, 11.088], [12.6, 7.271, 8.097], [0.126, 7.064, 4.482], [2.066, 13.664, 7.348], [2.776, 7.594, 1.057], [1.228, 10.138, 13.61], [5.245, 14.507, 10.343], [14.016, 0.963, 7.398], [5.278, 10.763, 1.574], [3.214, 4.315, 4.276], [11.97, 5.265, 14.346], [11.812, 12.495, 14.32], [5.26, 5.944, 10.206], [5.629, 2.859, 12.45], [9.232, 10.231, 8.349], [5.766, 11.994, 7.041], [3.465, 10.785, 10.137], [8.61, 3.351, 14.494], [9.226, 7.588, 10.862], [2.309, 10.088, 4.138], [8.999, 10.305, 4.261], [12.378, 8.997, 3.271], [0.796, 4.265, 7.725], [11.461, 2.478, 1.987], [9.511, 6.013, 2.301]], "Se": [[6.039, 11.523, 9.697], [1.317, 1.642, 8.055], [4.456, 1.949, 10.313], [12.131, 5.298, 1.839], [9.963, 8.633, 1.998], [14.895, 9.832, 4.729], [4.002, 4.154, 6.876], [2.274, 7.76, 13.536], [3.468, 7.745, 9.387], [2.733, 7.457, 4.357], [6.695, 7.851, 11.274], [11.138, 2.796, 14.046], [9.02, 6.014, 14.891], [8.851, 2.91, 1.936], [0.163, 7.558, 7.853], [8.543, 8.302, 6.684], [4.328, 5.082, 12.534], [2.438, 10.525, 1.523], [11.458, 11.039, 4.586], [14.511, 4.401, 13.926], [1.159, 4.53, 10.561]], "Te": [[12.8, 0.885, 9.95], [7.671, 4.707, 5.377], [9.406, 6.409, 8.294], [3.788, 1.142, 14.783], [14.432, 1.637, 13.883], [8.213, 10.978, 12.024], [15.13, 6.909, 1.502], [7.31, 2.237, 6.529], [13.856, 13.477, 10.59], [6.294, 6.75, 2.557], [10.905, 0.579, 5.749], [2.915, 4.622, 0.967], [14.266, 13.687, 13.462], [5.423, 0.666, 3.748], [5.652, 4.287, 1.337], [2.505, 13.618, 10.429], [8.818, 0.103, 11.221], [9.911, 9.635, 13.866], [5.606, 9.735, 4.144], [11.253, 14.643, 2.059], [11.417, 3.144, 4.803], [5.285, 14.757, 7.517], [0.421, 4.004, 4.64], [12.266, 10.324, 12.402], [6.279, 0.367, 0.904], [0.336, 10.345, 10.909], [2.804, 10.931, 7.276], [13.986, 0.555, 2.879], [9.828, 4.792, 11.211], [5.934, 8.262, 0.192], [8.653, 0.138, 13.975], [10.159, 12.776, 11.045], [9.594, 1.587, 7.975], [8.791, 12.372, 6.462], [8.506, 14.235, 2.633], [14.451, 13.092, 3.918], [13.044, 7.015, 11.222], [5.643, 12.769, 13.539], [13.729, 8.782, 14.577], [2.827, 1.534, 3.983], [7.529, 3.437, 10.316], [13.109, 4.03, 8.043], [12.021, 6.865, 5.193], [5.622, 6.113, 6.721], [3.057, 13.679, 14.157], [13.467, 11.109, 1.097], [14.383, 13.149, 7.47], [5.316, 12.871, 4.094], [4.34, 10.302, 13.117], [8.538, 11.637, 1.71], [2.044, 13.199, 4.148], [12.034, 10.097, 8.367], [0.875, 1.173, 0.955]]}}, "notes_on_the_results": {"why_null": "Values of youngs_modulus_gpa, bulk_modulus_gpa and shear_modulus_gpa that aren't known to be sound are left out."}, "run_times": ["melt and quench on a learned NEP in LAMMPS, and an anneal on PET-MAD-S 1.6, 6 runs (100 atoms): 1,095 to 1,361 s each on 4 vCPUs (AMD EPYC).", "r²SCAN+rVV10 relaxation in our DFT code, 5 runs (100 atoms): 224 to 495 s each on 8 vCPUs (AMD EPYC, Intel Xeon).", "r²SCAN optical spectrum and HSE06 levels in our DFT code, 5 runs (100 atoms): 142 to 341 s each on 16 vCPUs (AMD EPYC, Intel Xeon)."]}